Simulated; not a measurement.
{"formula": "CeRu2P2", "space_group": "I4/mmm", "property": "optical response and colour of a metal", "method": {"name": "r²SCAN", "program": "dft", "known_error": "In our tests on 21 metals, its reflectance near 633 nm missed the measured one by 4 percentage points in the median, but by 19 to 28 in copper, TiN and AuAl₂, and in an earlier test by 38 in VN."}, "notes": ["The spectrum is that of independent particles, without local fields or spin–orbit coupling. The free electrons' damping isn't calculated, but taken as 0.1 eV. The transitions between bands are smeared by 0.1 eV, and their lifetimes, which would smooth peaks and dips, are left out.", "A reflectance is a flat surface's at normal incidence, and the colour is that of its mirror reflection in daylight. They and ε are means over polarisations. The film is free-standing and has that mean ε, and the sunlight is AM1.5G. The sphere is far smaller than the wavelength, and a value for a range is a mean over photon energy.", "These are the figures of the magnetic order that is given, and can change much with that order. The plasma energy and colour can be far off if the moments are false. Correlation, which makes the electrons of a narrow f band heavier, is left out, so the real plasma energies are probably lower. r²SCAN misplaces the f levels of Ce, so the transitions from or to them are unreliable.", "The lowest plasmon is taken as the first energy at which ε₁ rises through zero with an ε₂ under 2, or under 5 if that zero is sharp. The strongest peak of energy loss can lie far higher. Over 8 eV ε₁ often grazes zero, so the plasmon can be many eV wide, and another zero could have counted. Its energy hasn't been tested against measurement.", "The remaining notes are on the crystal's structure and ground state.", "r²SCAN leaves the 4f electron of trivalent Ce at the Fermi level, which can make an insulator a metal. A partly filled 4f shell has several states in r²SCAN, and a calculation can end in one that is up to 0.1 eV per atom above the lowest.", "r²SCAN can give a metal moments that are too large, or that the real one lacks, and can choose the wrong order."], "caution": "The crystal's structure or ground state is in some doubt; see the notes after the results.", "values": {"unscreened_plasma_energy_of_free_electrons_eV": 2.75, "least_unscreened_plasma_energy_over_polarisations_eV": 2.48, "polarisation_of_plasmon_and_onset": "along c", "lowest_plasmon_eV": 17.42, "interband_onset_eV": null, "reflectance_percent": {"450 nm": 48, "550 nm": 53, "633 nm": 53, "650 nm": 53}, "permittivity_at_633_nm": {"ε1": 4.8, "ε2": 20}, "interband_ε2": {"0.5 eV": 31, "0.75 eV": 28, "1 eV": 35, "1.25 eV": 24, "1.5 eV": 23, "2 eV": 20, "3 eV": 13, "5 eV": 11}, "colour_CIELAB": {"L*": 77, "a*": -2, "b*": 4, "C*": 5}, "sunlight_absorbed_by_an_opaque_piece_percent": 48, "daylight_through_a_10_nm_film_percent": 22, "width_of_hyperbolic_range_eV": 0.0, "absorption_of_a_small_sphere_in_water_um2_per_um3": {"400 to 700 nm": 14, "700 to 1350 nm": 4.1}, "mean_interband_ε2_from_800_to_2500_nm": 28}, "structure": {"cell": {"a": 4.059, "c": 9.802}, "sites": [["Ce", "2a", 0, 0, 0], ["Ru", "4d", 0, 0.5, 0.25], ["P", "4e", 0, 0, 0.3714]], "relaxed_in": "r²SCAN", "starting_structure": "a calculated one from the Materials Project"}, "ground_state": {"method": "r²SCAN", "program": "dft", "energy_above_hull_meV_per_atom": 0, "magnetic_order": "ferromagnetic", "kind_of_order_is_decided_in_this_method": false}, "notes_on_the_results": {"notes": ["The free electrons' plasma energy is 2.75 eV (2.5 across c and 3.2 along c). The plasmon is given for light polarised along c, where the crystal conducts best. That polarisation's ε₁ first rises through zero at 0.47 eV, but with an ε₂ of 44 that is too damped to count as a plasmon. The lowest zero that is sharp, or has little loss, is the plasmon at 17.42 eV.", "Up to 8 eV, the mean ε₂ of the transitions between bands has a local peak of 35 at 1.0 eV. For light polarised along c, the ε₂ of the transitions between bands is already over 1 at 0.3 eV, the lowest energy that is looked at, so no onset is given. A clear window, in which it stays under 1 just above the plasmon, is looked for only where the plasmon lies under 5 eV.", "At 633 nm, by axis, ε is 10 + 19i across c and −6.5 + 23i along c. Depending on the polarisation, it reflects 48% across c and 62% along c, a contrast of 14 points.", "The absorption of a small sphere of it in water has no strong, clear peak between 0.5 and 5 eV, but rises to 36 μm² per μm³ by 5 eV. The sphere's plasmon needs ε₁ near −3.5 and a small ε₂.", "From 1.79 eV to 2.70 eV, ε₁ is negative for one polarisation and positive for another, and that is the widest of several such stretches. But to count as hyperbolic it has to be larger in size than ε₂ in both, and no such range is 0.05 eV wide. Within that stretch it comes nearest at 1.96 eV, where ε is 10 + 19i across c and −6.5 + 23i along c.", "The remaining notes are on the crystal's structure and ground state.", "Learned potentials relaxed some other structures of this formula and put them higher, and DFT didn't calculate them, so one may still be lower.", "The magnetic order is undecided, since the lowest states are too close to rank with confidence."]}, "run_times": {"this_property": ["r²SCAN single point with independent-particle optics (5 atoms, 1,152 k-points, 47 empty bands, spin-polarised): 19 min on 4 vCPUs (AMD EPYC)."]}}